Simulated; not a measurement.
{"material": "amorphous InGaZnO₄", "defect": "Si in place of Ga", "method": "These results are calculated by density functional theory, in the hybrid HSE06 unless a key names another functional. The film is modelled by 6 periodic cells, with no surface, which were chosen from 8 for a low energy and a wide gap. First the learned potential PET-MAD-S 1.6 quenched them from the melt at about 60 K/ps, with springs to keep hot anions from pairing. r²SCAN then aged each by keeping whichever of over 100 local disturbances lowered it, and r²SCAN+rVV10 relaxed it to zero stress. Plain r²SCAN then relaxed its atoms once more. Each site is a random Ga atom of a cell. The film only relaxes about the defect, and isn't melted or annealed with it, so an impurity that was there during growth may be bonded otherwise. Our plane-wave PAW DFT code relaxed each charge at fixed volume and spin, first in r²SCAN (500 eV) from distorted starts and from the neighbouring charges' structures, and then in HSE06 (450 eV) from the best of those, at the k-point (¼, ¼, ¼), with Γ too for the band edges. Spin–orbit coupling and zero-point motion are left out. Charged cells have Kumagai and Oba's correction, and vertical levels that of Gake et al., both in our own code, with the film's dielectric constants from perturbation theory in r²SCAN, at Γ in one to three of its cells.", "known_error": "In our tests, mostly on vacancies, H and main-group guests in oxides and nitrides, a site's thermodynamic level in HSE06 moved by 0.05 eV in VASP at the same structures (root mean square), by 0.2 in a cell four times as large, and by 0.2 with 60% more starts, which moved a mean of six sites by 0.1. Most hardly moved, and a few by 1 eV or more. Those starts moved HSE06's vertical levels by 0.4 eV, and formation energies in both HSE06 and r²SCAN by 0.2, apart from two sites in Si₃N₄. Where we compared them, HSE06's gaps of such cells lay from about 1.5 eV under measured ones (SiO₂ and AlN) to about 1 over (Nb₂O₅), so whether a level near an edge is in a real film's gap isn't settled.", "check_against_measurements": "In HSE06, eleven vertical levels in amorphous oxides were 0.9 eV from measured absorption, photoemission and detrapping energies (root mean square), which misses our bar of 0.6, though an absorption also has the attraction that these leave out. The error in a change was 1.2 eV, against 2.1 for predicting none. HSE06's thermodynamic levels in two silicate glasses failed against redox potentials in melts: under 80% of pairs were in order, and changes were worse than predicting none. A melt compensates each charge and these cells don't, and the errors follow the defect's charge, by about 1 eV for each unit.", "definitions": "A level is the Fermi level at which two relaxed charges are equal in energy, whatever barrier lies between them. A vertical level keeps the atoms of its first charge, and has no attraction between electron and hole. Each method's edges are its own highest filled and lowest empty levels of the same cell with nothing added. They can be tail states, and they and the film's own traps can lie on the miscoordinated atoms that a fast quench leaves. U is the level at which a charge gains an electron less that at which it loses one. It is given only at sites where every carrier is on or beside the defect, and the spin on the Si changes in both steps with no bond between anions made or broken, so its mean needn't be the difference of the mean levels. A carrier counts as spread if under about half of it lies in a sphere of 15 atoms' volume. So small a cell can't hold a shallow, hydrogen-like state. A state with no unpaired electron is spin-restricted. Each method has its own state of each charge, which is the lowest that it found, except that one with a spread carrier has to be 0.7 eV lower to count, and one with a carrier trapped elsewhere 0.5 eV. Charges that weren't tried can be lower, as the film itself can trap further carriers. A bond is any contact within 0.45 Å of the covalent radii's sum that no third atom bridges at over 80°. Formation energies have the Fermi level at the method's own valence edge, and exchange atoms with Si and α-Ga. They leave out what the glass itself gained, where undoing the defect shows a gain. If the Si held all the change, its formal valence would be the charge plus 3. An atom's spin or share is that in its Voronoi cell.", "charges_tried": ["+1", "0", "−1"], "site": "5 of 6", "place_angstrom": [7.7, 9.01, 9.91], "bonds_of_the_Ga_that_was_there_in_r2scan": "O at 1.80, O at 1.84, O at 1.86, O at 1.87 Å", "the_host_cells_atoms_by_number_of_bonds_in_r2scan": {"Ga": {"4": 8, "5": 6, "6": 1}, "In": {"5": 9, "6": 6}, "O": {"3": 26, "4": 33, "5": 1}, "Zn": {"4": 9, "5": 6}}, "structure_before_relaxing_made_from_the_r2scan_host": {"lattice_angstrom": [[10.6, -0.059, 0.395], [-0.066, 11.175, 0.141], [0.393, 0.138, 10.858]], "positions_angstrom": {"Ga1": [1.38, 1.58, 4.5], "Ga2": [7.53, 7.0, 7.79], "Ga3": [9.62, 3.79, 11.62], "Ga4": [6.83, 8.03, 1.94], "Ga5": [9.24, 5.79, 5.77], "Ga6": [1.79, 3.6, 10.09], "Ga7": [8.9, 9.95, 2.84], "Ga8": [10.63, 9.94, 10.48], "Ga9": [6.16, 10.02, 4.34], "Ga10": [10.18, 0.3, 7.82], "Ga11": [4.55, 5.73, 8.02], "Ga12": [0.6, 0.94, 1.08], "Ga13": [3.79, 7.86, 2.95], "Ga14": [2.96, 10.73, 3.1], "In15": [4.74, 8.88, 8.29], "In16": [4.04, 1.18, 6.01], "In17": [5.61, 6.95, 5.17], "In18": [6.97, 5.19, 2.85], "In19": [2.23, 6.42, 6.03], "In20": [8.05, 1.34, 9.71], "In21": [6.56, 4.03, 5.97], "In22": [4.73, 2.64, 8.94], "In23": [10.04, 5.07, 8.82], "In24": [2.7, 0.05, 8.93], "In25": [8.59, 1.82, 3.44], "In26": [10.65, 8.45, 7.77], "In27": [0.81, 7.82, 3.64], "In28": [9.82, 7.12, 0.9], "In29": [0.23, 4.5, 3.02], "O30": [0.6, 2.84, 11.37], "O31": [8.21, 6.08, 9.19], "O32": [2.21, 4.14, 2.46], "O33": [0.51, 6.43, 2.05], "O34": [2.48, 11.25, 4.87], "O35": [0.88, 3.6, 8.49], "O36": [1.32, 8.24, 10.39], "O37": [10.33, 5.34, 10.89], "O38": [8.12, 6.76, 2.06], "O39": [5.58, 7.15, 3.04], "O40": [2.74, 2.77, 5.14], "O41": [0.54, 1.57, 6.31], "O42": [2.83, 6.67, 3.99], "O43": [5.39, 4.55, 9.18], "O44": [3.86, 10.44, 7.25], "O45": [8.47, 1.33, 7.61], "O46": [1.84, 1.09, 2.49], "O47": [6.68, 8.7, 5.5], "O48": [3.15, 2.37, 10.46], "O49": [8.86, 3.96, 2.55], "O50": [7.97, 11.05, 4.67], "O51": [1.2, -0.35, -0.07], "O52": [6.78, 8.56, 8.34], "O53": [3.13, 1.77, 7.86], "O54": [9.65, 8.81, 4.06], "O55": [5.58, 0.54, 4.77], "O56": [8.51, 3.34, 10.25], "O57": [6.19, 5.92, 7.02], "O58": [2.16, 9.14, 2.52], "O59": [5.65, 2.38, 6.96], "O60": [4.06, 10.01, 10.06], "O61": [4.07, 7.58, 6.56], "O62": [4.29, 9.35, 4.07], "O63": [10.51, 2.56, 4.36], "O64": [3.48, 7.29, 1.2], "O65": [7.12, 10.67, 10.28], "O66": [7.86, 2.65, 5.19], "O67": [10.95, 5.73, 5.14], "O68": [5.98, 4.92, 0.96], "O69": [9.68, 0.44, 2.34], "O70": [9.35, 9.18, 1.2], "O71": [4.34, 11.2, 1.99], "O72": [1.4, 8.38, 5.66], "O73": [4.21, 7.08, 9.25], "O74": [0.95, 6.62, 7.83], "O75": [9.0, 7.33, 6.73], "O76": [7.11, 1.85, 1.99], "O77": [5.32, 4.84, 4.45], "O78": [6.61, 8.07, 11.09], "O79": [1.01, 10.21, 8.31], "O80": [9.51, 10.02, 7.08], "O81": [9.87, 11.61, 9.85], "O82": [7.02, 9.69, 2.68], "O83": [9.47, 8.56, 9.65], "O84": [2.6, 5.19, 10.42], "O85": [4.55, 2.83, 2.53], "O86": [6.02, 1.85, 10.33], "O87": [9.13, 4.42, 7.02], "O88": [7.72, 5.6, 4.8], "O89": [3.25, 4.88, 7.04], "Zn90": [2.38, 8.95, 0.52], "Zn91": [7.26, 0.97, 6.08], "Zn92": [7.14, 4.77, 10.0], "Zn93": [3.66, 4.05, 3.83], "Zn94": [3.07, 9.4, 5.75], "Zn95": [8.57, 9.28, 5.63], "Zn96": [1.99, 3.18, 6.99], "Zn97": [5.28, 6.62, 10.97], "Zn98": [5.12, -0.26, 0.12], "Zn99": [5.55, 1.21, 2.92], "Zn100": [2.28, 5.76, 1.36], "Zn101": [5.82, 2.95, 1.01], "Zn102": [2.97, 2.49, 1.53], "Zn103": [9.54, 2.65, 6.36], "Zn104": [2.14, 6.77, 9.43], "Si105": [7.7, 9.01, 9.91]}}, "gap_in_hse06_ev": 2.5, "gap_in_r2scan_ev": 1.34, "levels": [{"charges": "+1/0", "above_valence_edge_in_hse06_ev": null, "below_conduction_edge_in_hse06_ev": null, "notes_on_hse06": ["Here there is no value, as a carrier is spread over the cell at charge 0."]}, {"charges": "0/−1", "above_valence_edge_in_hse06_ev": null, "below_conduction_edge_in_hse06_ev": null, "notes_on_hse06": ["Here there is no value, as a carrier is spread over the cell at charge 0 and −1."]}], "states_in_hse06": [{"charge": "+1", "unpaired_electrons": 0, "lowest_of_the_charges_tried_at_fermi_levels": "throughout the gap", "formation_energy_in_r2scan_ev": -4.37, "correction_included_in_hse06_ev": 0.11, "bonds_of_the_added_Si": "O at 1.61, O at 1.62, O at 1.65, O at 1.67 Å", "unpaired_electrons_tried_in_either_method": [0], "starts": {"HSE06": 1, "r²SCAN": 6}, "largest_force_ev_per_angstrom": 0.041, "relaxed_positions_of_atoms_that_moved_over_0.15_angstrom": {"O65": [7.09, 10.53, 10.21], "O78": [6.77, 8.1, 11.01], "O83": [9.13, 8.76, 9.61], "Si105": [7.55, 9.01, 9.88]}}, {"charge": "0", "unpaired_electrons": 1, "carriers": "some spread over the cell", "bonds_of_the_added_Si": "O at 1.61, O at 1.62, O at 1.65, O at 1.67 Å", "atoms_with_most_spin": [{"atom": "In18", "spin": 0.03, "from_the_added_atom_angstrom": 5.3, "bonds": "O at 2.09, O at 2.14, O at 2.16, O at 2.27, O at 2.33, O at 2.45 Å"}], "unpaired_electrons_tried_in_either_method": [1], "starts": {"HSE06": 2, "r²SCAN": 11}, "largest_force_ev_per_angstrom": 0.023, "relaxed_positions_of_atoms_that_moved_over_0.15_angstrom": {"O65": [7.11, 10.53, 10.22], "O78": [6.78, 8.1, 11.02], "O83": [9.14, 8.76, 9.62]}}, {"charge": "−1", "unpaired_electrons": 0, "carriers": "some spread over the cell", "bonds_of_the_added_Si": "O at 1.61, O at 1.62, O at 1.65, O at 1.67 Å", "other_minima": [{"uncorrected_energy_over_this_in_hse06_ev": 0.73, "unpaired_electrons": 2}], "unpaired_electrons_tried_in_either_method": [0, 2], "starts": {"HSE06": 2, "r²SCAN": 20}, "largest_force_ev_per_angstrom": 0.013, "relaxed_positions_of_atoms_that_moved_over_0.15_angstrom": {"O78": [6.78, 8.1, 11.02], "O83": [9.14, 8.76, 9.63]}}]}